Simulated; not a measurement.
{"formula": "Ba2CaSi2O6", "space_group": "R-3m", "property": "surface energy and band edges", "of": {"face": "(0 1 -1 5)", "termination": "BaO, with SiO2 at 0.28 Å beneath it as cut"}, "method": {"name": "r²SCAN on a slab, with HSE06 for the band edges that are marked so", "program": "dft", "known_error": "In our tests on ten faces, ionisation energies were on average 0.4 eV off in HSE06 and 0.8 in r²SCAN, and up to 1.1 and 1.7 too low (MgO), and seven faces' affinities 0.3 and 0.4 eV off on average, and up to 0.9 and 1.2; the surface energy is untested."}, "notes": ["The band edges given are the crystal's own.", "Broken Si–Si bonds may be left dangling, and a face that rebonds can have a far lower energy and other band edges.", "The surface stress is rough: in our test on one face of a metal, it went from 0.8 to 1.9 N/m with the mesh and the thickness.", "The cut breaks 16.3 Ba–O (2.95 to 3.12 Å), 3.3 Ca–O (2.28 Å) and 1.6 Si–Si (2.29 Å) bonds per nm², for the two new faces together.", "The slab is bare and stoichiometric. A learned potential (PET-OMat) chose its cut and starting positions, from which r²SCAN relaxed it, with its middle held. A reconstruction may have been missed.", "The remaining notes are on the crystal's structure and ground state.", "The gap in r²SCAN is typically 20 to 30% too narrow, by our tests."], "caution": "Some of these results are doubtful; see the notes after them.", "structure": {"cell": {"a": 5.89, "c": 18.088}, "sites": [["Ba", "6c", 0, 0, 0.2546], ["Ca", "3a", 0, 0, 0], ["Si", "6c", 0, 0, 0.4367], ["O", "18h", 0.15, 0.85, 0.5948]], "relaxed_in": "r²SCAN", "starting_structure": "a calculated one from the Alexandria database", "slab": {"atoms": 66, "thickness_A": 17.7, "surface_cell": {"a": 5.89, "b": 10.83, "gamma": 74.2}}}, "values": {"surface_energy_J_per_m2": null, "ionisation_energy_eV": 4.97, "electron_affinity_eV": 1.24, "ionisation_energy_hse06_eV": 5.53, "electron_affinity_hse06_eV": 0.98, "work_function_eV": 3.02, "gap_at_face_eV": 0.0, "tensile_surface_stress_averaged_over_directions_N_per_m": 2.5, "outer_atoms_move_out_from_slab_middle_A": {"Ba": -0.55, "O": -0.29}}, "ground_state": {"method": "r²SCAN", "program": "dft", "energy_above_hull_meV_per_atom": 108, "magnetic_order": "none"}, "notes_on_the_results": {"notes": ["Relaxed in a learned potential, the crystal would itself distort in this face's cell. That may have lowered the surface energy by up to 0.20 J/m², so it isn't given as a value. The slab's free planes may have distorted too, so its other values are less sure.", "The surface energy isn't converged with thickness: a thinner slab gives 0.88 J/m².", "The face has states of its own at the Fermi level. Moments or a larger reconstruction could open a gap and lower the energy.", "HSE06 was run on a mesh that is coarse for a slab with no gap, so its band edges are less sure.", "The surface stress isn't converged with thickness: a thinner slab gives 1.3 N/m."]}, "run_times": {"this_property": ["The learned potential PET-OMat, first guess at the structure, which DFT may not use (11 atoms): 9 s on 4 vCPUs (AMD EPYC).", "The learned potential PET-OMat, screening and relaxations of candidate slabs, 3 runs (at most 128 atoms): from 60 s (1 face) to 13 min (13 faces) on 16 vCPUs (AMD EPYC), summing to 18 min.", "r²SCAN relaxation in a fixed cell, 6 runs (cell with vacuum): from 10 s (22 atoms, 49 k-points, 3 steps) to 6.1 min (66 atoms, 28 k-points, 10 steps) on 16 vCPUs, summing to 9.1 min.", "r²SCAN relaxation in a fixed cell (22 atoms, 9 k-points, cell with vacuum, 6 steps): 26 s on 4 vCPUs (Intel Xeon).", "r²SCAN single point, 8 runs: from 9 s (22 atoms, 100 k-points, cell with vacuum) to 83 s (66 atoms, 50 k-points, cell with vacuum) on 16 vCPUs, summing to 4.3 min.", "r²SCAN single point, 2 runs (22 atoms): 16 s (30 k-points) and 17 s (16 k-points, cell with vacuum) on 4 vCPUs (Intel Xeon).", "HSE06 single point with band energies (11 atoms, 25 k-points, bands at 2 k-points): 14 s on 16 vCPUs (Intel Xeon).", "r²SCAN single point with band energies, 2 runs (11 atoms, bands at 1 k-point): 5 s (25 k-points) and 5 s (50 k-points) on 4 vCPUs (Intel Xeon).", "HSE06 single point, 2 runs (cell with vacuum): 38 s (22 atoms, 16 k-points) and 4.1 min (44 atoms, 8 k-points) on 16 vCPUs (Intel Xeon).", "Together these used 9.7 vCPU-hours.", "These runs were for 3 cuts of its faces together."]}}